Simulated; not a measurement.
{"property": "charge levels of a point defect", "host": "bixbyite In₂O₃", "formula": "In2O3", "space_group": "Ia-3", "defect": "a vacancy of In", "symbol": "v_In", "method": "The defects' values and the gaps are calculated by DFT, and not measured. The main ones are the hybrid HSE06's, with PBE0's and r²SCAN's beside them where those were obtained. The program is the DFT code (and for some runs version 0.2.0), a plane-wave PAW code, at 420 eV, with one mean-value k-point in each supercell. In every functional the cell is held at r²SCAN's lattice, and the host's sites and the distances between them are r²SCAN's. At each charge r²SCAN relaxed many starts in the small cell (sites, bonds made or broken, spins and random moves), and the best of those in the main cell. HSE06 then relaxed the best few at the charges that might be stable, with further starts where a carrier might settle on one atom. PBE0, whose gap is wider, relaxed HSE06's lowest states again. Charged cells have Kumagai and Oba's correction (Phys. Rev. B 89, 195205), by our own code, with the static permittivity. Band edges are the perfect crystal's in the same functional, a hybrid's from a coarse mesh plus r²SCAN's change to a fine one, and they aren't shifted to the measured gap. As a check of the size, r²SCAN's lowest structures were relaxed again in the large cell. There is no spin–orbit coupling, dispersion term or vibrational energy. Each run's spin is collinear and fixed. Open shells with no net spin were tried only on dangling bonds in a covalent crystal, or where some moments had turned over by themselves. Holes on separate anions were mostly tried only with parallel spins, so their net spin is undecided.", "known_error": "Against 60 measured levels of pairs, most of them in Si and none a deep one in an oxide, this method's HSE06 missed by 0.09 eV on average and by at most 0.42, so close levels or spins may be in the wrong order, and 14 of the 60 came out metastable or at or beyond a band's edge. Against 18 measured binding energies HSE06 missed by 0.21 eV on average and by at most 0.74, nearly always binding too strongly. Other functionals' values weren't checked against measurements. Levels in wide-gap oxides and nitrides are probably less sure, since they move with the share of exact exchange. The large cell moved about 95% of r²SCAN's levels and bindings by 0.09 eV or less, though it tends to move a layered host's further. Searching 61 defects again, with three times the random moves, found a lower state in HSE06 for 5 of them, by 0.2 to 0.5 eV, and at 7 of 183 stable charges.", "definitions": "Each charge has the lowest sites, shape and spin that were found for it, so a level may join states on unlike sites. Levels are thermodynamic. Stable charges, structures and unlabelled values are HSE06's. A level at or just beyond an edge is of a localised state, and may lie inside the real gap, above all where HSE06's is too narrow. Another functional's values are for the same charges, from its own valence band, and may lie outside its own gap. They're left out where no such state was obtained in it, or its lowest isn't counted. A state isn't counted if a carrier has over 30% of its weight spread on the far half of the atoms, so shallow, hydrogen-like levels are missing, and such a donor or acceptor shows as charged across the gap. Nor is one in which the host breaks down at an extreme charge, by joining its anions with more holes than the parts bring or by further atoms leaving their sites, though most that have a milder charge's shape do count, as do most pairs with v_O at +2. Such states weren't searched in full. A state's energy is its cell's less the perfect cell's, with its electrons exchanged at the valence band's top and no reservoir for its atoms. Its nearest atoms are in Å from its middle. An atom's moment is the spin in its share of the cell, which can be a neighbour's dangling bond's. A small v is a vacancy.", "notes_with_values_in_HSE06_unless_they_name_another_method": ["Some of these results are doubtful; see the notes after them."], "band_gap_eV": {"HSE06": 2.6, "PBE0": 3.3, "r2SCAN": 1.66}, "stable_charges_in_HSE06": [2, 1, 0, -3], "charge_transition_levels": [{"transition": "(+2/+1)", "above_valence_band_eV": {"HSE06": 0.56, "PBE0": 0.95, "r2SCAN": -0.13, "r2SCAN_in_the_large_cell": -0.11}, "below_conduction_band_in_HSE06_eV": 2.04}, {"transition": "(+1/0)", "above_valence_band_eV": {"HSE06": 0.83, "PBE0": 1.21, "r2SCAN": 0.29, "r2SCAN_in_the_large_cell": 0.33}, "below_conduction_band_in_HSE06_eV": 1.78}, {"transition": "(0/-3)", "above_valence_band_eV": {"HSE06": 2.08, "PBE0": 2.47, "r2SCAN": 1.3, "r2SCAN_in_the_large_cell": 1.3}, "below_conduction_band_in_HSE06_eV": 0.52}], "levels_of_metastable_charges_between": [{"transition": "(0/-1)", "above_valence_band_eV": {"HSE06": 2.13, "PBE0": 2.52, "r2SCAN": 1.32, "r2SCAN_in_the_large_cell": 1.31}, "below_conduction_band_in_HSE06_eV": 0.47}, {"transition": "(-1/-2)", "above_valence_band_eV": {"HSE06": 2.35, "PBE0": 2.73, "r2SCAN": 1.36, "r2SCAN_in_the_large_cell": 1.39}, "below_conduction_band_in_HSE06_eV": 0.25}, {"transition": "(-2/-3)", "above_valence_band_eV": {"HSE06": 1.77, "PBE0": 2.16, "r2SCAN": 1.23, "r2SCAN_in_the_large_cell": 1.21}, "below_conduction_band_in_HSE06_eV": 0.83}], "states": [{"method": "HSE06", "charge": 2, "stable_for_fermi_levels_eV": [0.0, 0.56], "net_spin_μB": 3, "structure": "A 6-fold site of In is empty. Of the host's other atoms, these have drawn together: O–O from 2.96 to 1.30 Å. Of the host's other atoms, these have drawn apart: In–O from 2.23 to 3.15 Å and O–In from 2.23 to 3.15 Å. Its largest moments, in μB, are 0.91 on O, 0.91 on O, 0.48 on O and 0.48 on O.", "energy_eV": {"HSE06": 5608.313}, "of_which_Kumagai_Oba_correction_eV": 0.188, "nearest_atoms": ["O 1.76 -0.44 0.48", "O 1.76 0.44 -0.48", "O -1.19 -1.48 1.25", "O -1.19 1.48 -1.25", "O -0.91 -1.42 -1.81", "O -0.91 1.43 1.81"], "next_state_found": {"method": "HSE06", "higher_by_eV": {"HSE06": 0.0}, "net_spin_μB": 1, "structure": "A 6-fold site of In is empty. Of the host's other atoms, these have drawn together: O–O from 2.96 to 1.30 Å. Of the host's other atoms, these have drawn apart: In–O from 2.23 to 3.16 Å and O–In from 2.23 to 3.15 Å. Its largest moments, in μB, are 0.92 on O, 0.92 on O, -0.48 on O and -0.48 on O. With opposed moments it may be a broken-symmetry stand-in, in which case the true spin state and the gaps to other spins may differ."}}, {"method": "HSE06", "charge": 1, "stable_for_fermi_levels_eV": [0.56, 0.83], "net_spin_μB": 2, "structure": "A 6-fold site of In is empty. Of the host's other atoms, these have drawn together: O–O from 2.96 to 1.30 Å. Of the host's other atoms, these have drawn apart: In–O from 2.23 to 3.15 Å and O–In from 2.23 to 3.17 Å. Its largest moments, in μB, are 0.91 on O, 0.48 on O and 0.48 on O.", "energy_eV": {"HSE06": 5608.877}, "of_which_Kumagai_Oba_correction_eV": -0.042, "nearest_atoms": ["O 1.77 -0.42 0.49", "O 1.78 0.46 -0.47", "O -1.20 -1.49 1.30", "O -1.19 1.53 -1.26", "O -0.92 -1.47 -1.76", "O -0.91 1.43 1.82"]}, {"method": "HSE06", "charge": 0, "stable_for_fermi_levels_eV": [0.83, 2.08], "net_spin_μB": 1, "structure": "A 6-fold site of In is empty. Of the host's other atoms, these have drawn together: O–O from 2.96 to 1.30 Å. Of the host's other atoms, these have drawn apart: In–O from 2.23 to 3.17 Å and O–In from 2.23 to 3.17 Å. Its largest moments, in μB, are 0.48 on O and 0.48 on O.", "energy_eV": {"HSE06": 5609.704}, "of_which_Kumagai_Oba_correction_eV": 0, "nearest_atoms": ["O 1.78 0.44 -0.48", "O 1.78 -0.44 0.48", "O -1.22 1.55 -1.32", "O -1.22 -1.55 1.32", "O -0.92 1.48 1.76", "O -0.92 -1.48 -1.76"]}, {"method": "HSE06", "charge": -1, "stable_for_fermi_levels_eV": null, "net_spin_μB": 0, "structure": "A 6-fold site of In is empty. Of the host's other atoms, these have drawn together: O–O from 2.96 to 1.46 Å. Of the host's other atoms, these have drawn apart: In–O from 2.23 to 3.09 Å and O–In from 2.23 to 3.10 Å.", "energy_eV": {"HSE06": 5611.837}, "of_which_Kumagai_Oba_correction_eV": 0.324}, {"method": "HSE06", "charge": -2, "stable_for_fermi_levels_eV": null, "net_spin_μB": 1, "structure": "A 6-fold site of In is empty. Its largest moments, in μB, are 0.86 on O.", "energy_eV": {"HSE06": 5614.189}, "of_which_Kumagai_Oba_correction_eV": 0.913}, {"method": "HSE06", "charge": -3, "stable_for_fermi_levels_eV": [2.08, 2.6], "net_spin_μB": 0, "structure": "A 6-fold site of In is empty.", "energy_eV": {"HSE06": 5615.959}, "of_which_Kumagai_Oba_correction_eV": 1.822, "nearest_atoms": ["O -1.48 1.18 -1.61", "O 1.48 -1.18 1.61", "O -1.18 1.61 1.48", "O 1.18 -1.61 -1.48", "O -1.61 -1.48 1.18", "O 1.61 1.48 -1.18"], "next_state_found": {"method": "HSE06", "higher_by_eV": {"HSE06": 0.08}, "net_spin_μB": 0, "structure": "A 6-fold site of In is empty."}}], "search": {"charges_tried": [-5, -4, -3, -2, -1, 0, 1, 2, 3], "r2SCAN_relaxations_in_the_small_cell": 518, "r2SCAN_relaxations_in_the_main_cell": 52, "HSE06_relaxations": 32}, "host_crystal": {"lattice": "relaxed in r²SCAN", "primitive_cell_Å": ["5.0785 5.0785 5.0785", "5.0785 -5.0785 -5.0785", "-5.0785 5.0785 -5.0785"], "atoms_Å": ["In 0.0000 0.0000 0.0000", "In 0.0000 5.0785 0.0000", "In 0.0000 0.0000 -5.0785", "In 5.0785 0.0000 0.0000", "In -2.1945 5.0785 -2.5393", "In 7.2731 0.0000 -2.5393", "In 2.1945 0.0000 -2.5393", "In 2.8840 5.0785 -2.5393", "In 2.5393 2.8840 0.0000", "In 2.5393 2.1945 -5.0785", "In 7.6178 2.1945 0.0000", "In -2.5393 2.8840 -5.0785", "In 0.0000 2.5393 -7.2731", "In 5.0785 2.5393 2.1945", "In 5.0785 2.5393 -2.8840", "In 0.0000 2.5393 -2.1945", "O 0.9685 1.4232 -3.7361", "O 4.1100 3.6553 -1.3424", "O -0.9685 3.6553 -3.7361", "O 6.0471 1.4232 -1.3424", "O 0.9685 8.7339 -1.3424", "O 4.1100 -3.6553 -3.7361", "O -0.9685 6.5017 -1.3424", "O 6.0471 -1.4232 -3.7361", "O 1.3424 6.0471 -3.6553", "O 3.7361 -0.9685 -1.4232", "O 1.3424 4.1100 -1.4232", "O 3.7361 0.9685 -3.6553", "O 3.7361 6.0471 3.6553", "O 1.3424 -0.9685 -8.7339", "O 3.7361 4.1100 1.4232", "O 1.3424 0.9685 -6.5017", "O 1.4232 6.4210 0.9685", "O 3.6553 -1.3424 -6.0471", "O 3.6553 6.4210 -0.9685", "O 1.4232 -1.3424 -4.1100", "O 3.6553 3.7361 -4.1100", "O 1.4232 1.3424 -0.9685", "O 1.4232 3.7361 -6.0471", "O 3.6553 1.3424 0.9685"], "static_permittivity_in_r2SCAN_xx_yy_zz": [10.5, 10.5, 10.5], "supercells": {"small": {"atoms": 80, "nearest_image_Å": 10.2}, "main": {"atoms": 160, "nearest_image_Å": 14.4, "matrix": [[-1, 1, 0], [-1, -1, -2], [-1, -2, -1]], "k_point": [-0.02, 0.52, -0.25]}, "large": {"atoms": 320, "nearest_image_Å": 17.6}}}, "notes_on_the_results": {"notes_with_values_in_HSE06_unless_they_name_another_method": ["v_In(+2) is metastable: in r²SCAN the same atoms are 0.21 eV lower as another defect, which isn't counted and wasn't itself searched. There: One O lies 0.93 Å from a 6-fold site of In, with 2 O at 1.32 to 1.39 Å. A 4-fold site of O is empty, 2.07 Å from the O. Of the host's other atoms, these have drawn apart: In–O from 2.21 to 2.97 Å. Its largest moments, in μB, are 0.36 on O, 0.30 on O and 0.17 on O.", "v_In(+2) has another spin within 0.1 eV, so its spin is undecided.", "v_In(+2) has more bonds between the host's anions than at -3, so its further holes may be held by the rearranged host as much as by the defect.", "v_In(+1) has more bonds between the host's anions than at -3, so its further holes may be held by the rearranged host as much as by the defect.", "v_In(+1) has a state in which atoms of the host have joined or left their sites to take the further holes, which isn't counted. It would lie under the less positive charges for a Fermi level below 1.14 eV. The state that is given lies 0.32 eV above it.", "v_In(+2) has a state in which atoms of the host have joined or left their sites to take the further holes, which isn't counted. It would lie under the less positive charges for a Fermi level below 0.83 eV. The state that is given lies 0.27 eV above it.", "In HSE06 the host traps a hole by itself, 0.11 eV from the band's edge, so a further one that a defect holds no more than 0.05 eV deeper isn't counted."]}, "run_times": ["search of many r²SCAN relaxations, four at a time, in the small cell, 9 runs (79 atoms): 344 to 4,099 s each on 16 vCPUs (AMD EPYC).", "r²SCAN relaxation, in the main cell, 53 runs: 57 to 8,404 s each on 8 vCPUs (AMD EPYC).", "HSE06 band edges, in the primitive cell (40 atoms): 15 s on 32 vCPUs (AMD EPYC).", "r²SCAN band edges, in the primitive cell, 2 runs (40 atoms): 7 to 12 s each on 32 vCPUs (AMD EPYC).", "HSE06 relaxation, in the main cell, 33 runs: 6 to 40 s each on one H100.", "r²SCAN relaxation, in the large cell: 54 s on 32 vCPUs (AMD EPYC).", "r²SCAN relaxation, in the large cell, 6 runs: 6 to 18 s each on one H100.", "PBE0 relaxation, in the main cell, 7 runs: 6 to 12 s each on one H100.", "PBE0 band edges, in the primitive cell (40 atoms): 12 s on 32 vCPUs (AMD EPYC)."]}